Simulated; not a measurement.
{"formula": "Mg2SiO4", "space_group": "Imma", "property": "surface energy and band edges", "of": {"face": "(1 2 0)", "termination": "2 O (out of Mg4O8), with Si at 0.91 Å, Mg4O6 (out of Mg4O8) at 1.98 Å and Si at 2.93 Å beneath it as cut"}, "method": {"name": "r²SCAN on a slab, with HSE06 for the band edges that are marked so", "program": "dft", "known_error": "In our tests on ten faces, ionisation energies were on average 0.4 eV off in HSE06 and 0.8 in r²SCAN, and up to 1.1 and 1.7 too low (MgO), and seven faces' affinities 0.3 and 0.4 eV off on average, and up to 0.9 and 1.2; the surface energy is untested."}, "notes": ["The band edges are the crystal's own, and leave out the face's states in the gap.", "The cut isn't flat, but goes round some atoms.", "The cut breaks 30.0 Mg–O (2.02 to 2.12 Å) bonds per nm², for the two new faces together.", "The slab is bare and stoichiometric. A learned potential (PET-OMat) chose its cut and starting positions, from which r²SCAN relaxed it, with its middle held. A reconstruction may have been missed.", "The remaining notes are on the crystal's structure and ground state.", "The measured crystal that matches it was made under high pressure, and may be only metastable at normal pressure.", "A real form can lie above another if it is made at high pressure or temperature. DFT can also misrank two forms, as r²SCAN puts rutile above anatase, and hcp Co above bcc.", "The gap in r²SCAN is typically 20 to 30% too narrow, by our tests."], "caution": "Some of these results are doubtful; see the notes after them.", "structure": {"cell": {"a": 5.7, "b": 11.439, "c": 8.248}, "sites": [["Mg", "4a", 0, 0, 0], ["Mg", "4e", 0, 0.25, 0.0289], ["Mg", "8g", 0.25, 0.6275, 0.25], ["Si", "8h", 0, 0.1198, 0.3831], ["O", "4e", 0, 0.25, 0.2828], ["O", "4e", 0, 0.25, 0.7826], ["O", "8h", 0, 0.0098, 0.2553], ["O", "16j", 0.239, 0.1227, 0.4926]], "relaxed_in": "r²SCAN", "starting_structure": "a measured one from the Crystallography Open Database", "slab": {"atoms": 252, "thickness_A": 18.2, "surface_cell": {"a": 8.25, "b": 16.15, "gamma": 90.0}}}, "values": {"surface_energy_J_per_m2": 1.67, "ionisation_energy_eV": 7.13, "electron_affinity_eV": 1.54, "ionisation_energy_hse06_eV": 7.95, "electron_affinity_hse06_eV": 1.32, "gap_at_face_eV": 3.9, "filled_surface_states_above_valence_top_eV": 0.67, "empty_surface_states_below_conduction_bottom_eV": 1.02, "tensile_surface_stress_averaged_over_directions_N_per_m": 1.0, "outer_atoms_move_out_from_slab_middle_A": {"O": -0.27}}, "ground_state": {"method": "r²SCAN", "program": "dft", "energy_above_hull_meV_per_atom": 38, "magnetic_order": "none"}, "notes_on_the_results": {"notes": ["Relaxing moves Mg atoms by up to 1.7 Å, so the values are of a face that has rearranged, and may no longer end as it was cut.", "The remaining notes are on the crystal's structure and ground state.", "The crystal lies 38 meV per atom above another structure of this formula, a measured one (COD 9014297) in space group Pnma."]}, "run_times": {"this_property": ["The learned potential PET-OMat, first guess at the structure, which DFT may not use (28 atoms): 13 s on 4 vCPUs (AMD EPYC).", "The learned potential PET-OMat, screening and relaxations of candidate slabs, 4 runs: from 8 s (at most 128 atoms) to 13 min (at most 128 atoms, 12 faces) on 16 vCPUs (AMD EPYC), summing to 20 min.", "r²SCAN relaxation in a fixed cell, 8 runs (cell with vacuum): from 43 s (84 atoms, 6 k-points, 5 steps) to 1.7 min (252 atoms, 2 k-points, 6 steps) on 16 vCPUs (AMD EPYC), summing to 9.2 min.", "r²SCAN single point, 13 runs: from 11 s (56 atoms, 30 k-points) to 3.2 min (252 atoms, 6 k-points, cell with vacuum) on 16 vCPUs (AMD EPYC), summing to 12 min.", "r²SCAN single point, 2 runs (28 atoms): 15 s (48 k-points) and 18 s (72 k-points) on 4 vCPUs (AMD EPYC).", "r²SCAN single point with band energies, 4 runs (cell with vacuum): from 2.2 min (140 atoms, 8 k-points, bands at 18 k-points) to 4.5 min (252 atoms, 6 k-points, bands at 14 k-points) on 16 vCPUs (AMD EPYC), summing to 14 min.", "r²SCAN single point with band energies (28 atoms, 32 k-points, bands at 1 k-point): 11 s on 4 vCPUs (AMD EPYC).", "HSE06 single point (28 atoms, 32 k-points): 21 s on 16 vCPUs (AMD EPYC).", "HSE06 single point, 2 runs (cell with vacuum): 26 min (112 atoms, 4 k-points) and 58 min (168 atoms, 2 k-points) on 32 vCPUs.", "HSE06 single point, 2 runs (84 atoms, 6 k-points, cell with vacuum): 22 to 26 min each on 16 vCPUs (AMD EPYC).", "Together these used 73 vCPU-hours.", "These runs were for 4 cuts of its faces together."]}}